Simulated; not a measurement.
{"formula": "Au3In", "space_group": "Pmmn", "property": "orbital make-up of the electronic states", "method": {"name": "r²SCAN, with Löwdin's projections of the states", "program": "our DFT code", "known_error": "In our tests on 61 crystals, our DFT code and VASP agreed within 0.05 eV on a centre and 1 point on a share nine times in ten, but another choice of orbitals often changes a share by 10 to 60% of itself, and typically moves a centre by 0.1 eV, or by 0.3 for an early metal's d and 0.7 for a metal's p."}, "notes": ["Our DFT code projects the states on free atoms' orbitals, made orthogonal by Löwdin's method, and our own script averages over energy, so counts and shares are approximate.", "A shell's centre is the mean energy of the middle 80% of its filled states, over all its element's atoms, and its marks are the means around their 10% and 90% points. Its count includes its share of the bonds, so a formally empty shell has one too.", "Energies are from the Fermi level, and states are counted down to −12 eV, or −17 for In 5s and In 5p. A shell may have gaps between its marks, so its centre is a mean and needn't be a level. Weight in a distant band can pull a mark far out, and the centre too.", "Densities of states are of both spins, and are converged to about 5%, except beside narrow peaks and in dips. Those at the Fermi level are averaged over about 0.1 eV, so beside a steep edge they take in its tail.", "The rest of the states lies in shells that aren't named, such as most elements' outer s, or in no orbital, as between the atoms. Most metals' empty p shells aren't projected on, so their neighbours' counts and shares take in part of that weight.", "These states are calculated without spin–orbit coupling, which would split Au 5d and In 5p."], "caution": "The crystal's structure or ground state is in some doubt; see the notes after the results.", "structure": {"origin_choice": 2, "cell": {"a": 4.729, "b": 6.001, "c": 5.186}, "sites": [["Au", "2a", 0.25, 0.25, 0.1626], ["Au", "4e", 0.25, 0.0017, 0.6658], ["In", "2b", 0.25, 0.75, 0.1702]], "relaxed_in": "r²SCAN", "starting_structure": "a measured one from the Crystallography Open Database"}, "values": {"filled_shells": {"Au 5d": {"electrons_per_atom": 9.7, "centre_eV": -4.65, "lower_mark_eV": -6.3, "upper_mark_eV": -2.9}, "In 5s": {"electrons_per_atom": 1.3, "centre_eV": -6.21, "lower_mark_eV": -9.1, "upper_mark_eV": -0.9}, "In 5p": {"electrons_per_atom": 2.4, "centre_eV": -4.17, "lower_mark_eV": -7.6, "upper_mark_eV": -0.6}}, "states_at_the_fermi_level_per_eV_per_atom": 0.31, "mean_states_per_eV_per_atom_in_ranges_from_the_fermi_level": {"−1.5 to 0 eV": 0.32, "−0.3 to 0 eV": 0.31, "0 to 0.3 eV": 0.29, "0 to 1.5 eV": 0.26}, "shares_at_the_fermi_level_percent": {"In 5p": 31, "Au 5d": 22, "In 5s": 12, "the rest": 34}, "states_at_the_fermi_level_per_eV_per_atom_of_its_element": {"Au 5d": 0.092, "In 5s": 0.15, "In 5p": 0.39}}, "ground_state": {"method": "r²SCAN", "program": "our DFT code", "energy_above_hull_meV_per_atom": 1, "magnetic_order": "none"}, "notes_on_the_results": {"notes": ["Within 1.5 eV of the Fermi level the density of states, per eV and atom and averaged over about 0.1 eV, is highest (0.35) at −1.25 eV. Within 1.5 eV of the Fermi level it is lowest (0.24) at the upper end of that range.", "The remaining notes are on the crystal's structure and ground state.", "Learned potentials relaxed some other structures of this formula and put them higher, and DFT didn't calculate them, so one may still be lower."]}, "run_times": {"this_property": ["Our DFT code, r²SCAN single point with density of states (8 atoms, 336 k-points, 2,002-point k-mesh for the density of states): 25 s on 16 vCPUs (Intel Xeon)."]}}